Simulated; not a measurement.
{"property": "core-level binding energies and their shifts (XPS)", "surface": "hydroxylated α-Al₂O₃(0001), with 15.3 bridging OH per nm²", "species": "iPrOH (isopropanol), adsorbed whole. No atom of it is within bonding distance of the surface. It donates 1 hydrogen bond and accepts 2 hydrogen bonds.", "structure_from": "r²SCAN+rVV10 in our DFT code relaxed it, after a search with a learned potential. It's the lowest structure found in which the adsorbate stays whole, and its reactions, which may lead lower, weren't searched for. In that functional it lies at -0.82 eV from the clean slab and the free adsorbate.", "series": ["Core levels after adsorption of water and the alcohols, ROH, on hydroxylated α-Al₂O₃(0001), with 15.3 bridging OH per nm², changing the group R", "Core levels after adsorption of iPrOH on hydroxylated crystalline oxides, changing the oxide", "Core levels after adsorption of iPrOH on the metals, nitrides and oxides that meet in selective deposition, changing the surface", "Core levels after adsorption of iPrOH on α-Al₂O₃(0001), changing how the surface is ended"], "slab": "The slab was cut from the bulk crystal, with 4 Al–O₃–Al layers, of which the lowest is held. Each outer Al was replaced by three H. Its back is bare and relaxed. Here its cell has 49 Al, 85 O, 29 H and 3 C in all, on 1.37 nm², which makes 0.73 of the added species per nm².", "definition": "A binding energy is the energy that takes one electron out of that atom's core shell, with the other electrons relaxed and the nuclei held, as in the main line of an X-ray photoelectron spectrum (XPS). It counts from the clean face's vacuum level, with the substrate's own lines held where they are on the clean face, as spectra are aligned in practice. A measured spectrum counts from the sample's Fermi level, and so lies several eV lower, so it's the distances between the lines here, the substrate's included, that compare with one. A shift is this line less the other, so that a positive one is a higher binding energy. Its initial-state part is the change in the depth of the shell's Kohn–Sham level without a hole, and its final-state part is the rest, which is negative where the hole is better screened. Satellites, multiplets and vibrations are left out.", "method": "Plane-wave PAW DFT in VASP 6.6.1, in r²SCAN, HSE06 and PBEsol, all on that one structure, with a cutoff of 450 eV, real-space projectors, Gaussian smearing of 0.05 eV, the Γ point, and the Coulomb kernel cut off across the vacuum. The PAW files are Al_GW, O, H and C. Each energy is the difference of two self-consistent total energies, with and without the hole (ΔSCF). The hole is spherical and has no spin, and the rest of the core is frozen. The runs have no spin. The electron leaves the slab. Our own classical correction turns the thin slab, with a hole in every cell, into a thick solid with one hole. It treats the hole as a charge in a layered dielectric (after Komsa and Pasquarello, Phys. Rev. Lett. 110, 095505, 2013), whose permittivity is the slab's own answer to a field in r²SCAN. With a hole the bands' fillings are held, with few or no empty bands, so VASP's warnings of too few bands and of their order are expected. The energy is minimised until a step gains under 3 meV, or for at most 16 steps (twice, if those still gain over 30), in PBEsol from the ground state's orbitals, and then in each other functional from the last one's. That aims at the state which grows out of the ground state, though where the hole pulls an empty level down, electrons can drift into it. Charges are Bader's, from critic2, and count the hole's own. They're only a rough guide to a shift, since a hole makes its atom's basin swell, and the border between two atoms of one element moves easily. So a species' gain of Bader electrons overstates what the hole draws from the slab, most of all where its atom is bonded to the surface. A bond here is a distance within about 0.4 Å of the sum of two covalent radii.", "scale": "The calculation gives only differences, so each functional is made to match one measured line of each element, which no shift depends on: O 1s at 539.9 eV in H2O gas (as given by Ozaki et al., 2016); C 1s at 290.84 eV in CH4 gas (as given by Wang and Chong, 2025); Al 2p3/2 at 72.7 eV from the Fermi level in aluminium (as given by Preobrajenski et al., 2021), with HSE06 made to match r²SCAN on AlCl3 gas instead. ", "known_errors": "Our lab check was on OH, water and small molecules on oxides, half of them on TiO₂. r²SCAN missed 14 measured shifts between two lines of one element in one sample by 0.30 eV on average, or 11% of their mean size (HSE06 by 0.31 eV and PBEsol by 0.29 eV), and by 1.1 at most, and had the right sign in 14 of the 14 of 0.2 eV or more. It missed 4 distances between lines of unlike elements by 0.34 eV on average, or 0.16% (HSE06 by 0.26 eV and PBEsol by 0.53 eV), and by 0.5 at most. That met our own marks. The scale of Al is set in a metallic crystal, and carries over to other materials less well. On such scales r²SCAN's binding energies of gases were off from measurements by -0.1 to +0.1 eV for Sn, -1.2 to -0.3 eV for Ti, -1.1 to -0.3 eV for Cr, +0.3 to +0.4 eV for Fe and +0.2 to +0.9 eV for Co (at most 0.3%), and no other element was tested. A distance between such a line and another element's has that error too, and shifts between like compounds should be surer. On the molecules by which we chose the PAW files, r²SCAN's shifts differed on average from those of all-electron PySCF, whose whole core relaxes, by 0.03 eV for O (2%; 8 molecules; 0.05 eV in the final-state part alone), 0.05 eV for C (1%; 10 molecules; 0.03 eV in the final-state part alone) and 0.15 eV for Al (6%; 6 molecules; 0.09 eV in the final-state part alone). In tests on a few insulators and semiconductors, a line moved by 0.03 eV on average and 0.16 at most with the holes twice as far apart, at the same coverage (21 holes, in PBEsol); by 0.03 eV on average and 0.10 at most with a thicker slab (9 holes, in PBEsol); by 0.01 eV on average and 0.08 at most with a finer k-mesh (15 holes, in PBEsol); by 0.03 eV on average and 0.13 at most with a cutoff of 600 eV and exact projectors (9 holes, in r²SCAN). Between our thin slabs of one compound, the distance of the substrate's own lines from each other varies by up to about 0.4 eV (0.7 in SrTiO₃). No shift of a surface species from a free molecule was checked against measurements, and such a one also has the error of the face's vacuum level. The lines are for this coverage, and include the field of the species in the other cells. In three PBEsol tests outside metals, a quarter of the coverage moved a line by 0.14 to 0.37 eV, or 14 to 27% of the species' change to the vacuum level. A line also depends on its structure: bonds 0.02 Å shorter moved one molecule's Hf 4f by 0.22 eV.", "substrate": {"about": "Its own lines are of a hole on one atom near the clean slab's middle, which is only 4 Å under its outermost atoms, moved by their initial-state shifts to the mean of that element's atoms there.", "binding_energy_eV": {"Al 2p3/2": {"r²SCAN": 77.52, "HSE06": 77.42, "PBEsol": 77.28}, "O 1s": {"r²SCAN": 534.24, "HSE06": 534.16, "PBEsol": 534.34}}, "standard_deviation_of_those_atoms'_levels_in_r²SCAN_eV": {"Al": 0.13, "O": 0.04}, "electronic_permittivity_in_the_slab's_middle_in_r²SCAN": 3.1, "change_of_the_vacuum_level_from_the_clean_face's_in_r²SCAN_eV": 0.0}, "lines": [{"line": "O 1s", "atom": "O1", "which_is": "O in iPrOH (which has no bond to the surface), bonded to H and C", "atoms_like_it_with_itself": 1, "bond_lengths_ang": {"H": [1.0], "C": [1.42]}, "hydrogen_bonds": ["accepted from O, 1.97 Å from the H", "accepted from O, 2.03 Å from the H", "donated to O, 1.63 Å from the H"], "height_over_the_clean_face's_outermost_heavy_atom_ang": 2.3, "binding_energy_eV": {"r²SCAN": 536.54, "HSE06": 536.52, "PBEsol": 536.59}, "shifts": [{"from": "the substrate's own line", "eV": {"r²SCAN": 2.3, "HSE06": 2.37, "PBEsol": 2.25}, "initial-state_part_in_r²SCAN_eV": 1.52, "final-state_part_in_r²SCAN_eV": 0.78}, {"from": "free iPrOH's O bonded to H and C", "eV": {"r²SCAN": -1.95, "HSE06": -1.97, "PBEsol": -1.97}, "initial-state_part_in_r²SCAN_eV": -0.54, "final-state_part_in_r²SCAN_eV": -1.41}], "in_r²SCAN": {"bader_charge_without_and_with_the_hole_e": [-1.25, -0.74], "species'_gain_of_bader_electrons_with_the_hole": 0.12, "correction_for_the_hole's_images_already_included_eV": 2.56}}, {"line": "C 1s", "atom": "C2", "which_is": "C in iPrOH (which has no bond to the surface), bonded to H, O and 2 C", "atoms_like_it_with_itself": 1, "bond_lengths_ang": {"H": [1.09], "O": [1.42], "C": [1.52, 1.52]}, "height_over_the_clean_face's_outermost_heavy_atom_ang": 3.4, "binding_energy_eV": {"r²SCAN": 291.17, "HSE06": 291.22, "PBEsol": 291.2}, "shifts": [{"from": "free iPrOH's C bonded to H, O and 2 C", "eV": {"r²SCAN": -1.08, "HSE06": -1.08, "PBEsol": -1.11}, "initial-state_part_in_r²SCAN_eV": -0.17, "final-state_part_in_r²SCAN_eV": -0.91}], "in_r²SCAN": {"bader_charge_without_and_with_the_hole_e": [0.65, -0.55], "species'_gain_of_bader_electrons_with_the_hole": 0.08, "correction_for_the_hole's_images_already_included_eV": 2.69}}, {"line": "C 1s", "atom": "C3", "which_is": "C in iPrOH (which has no bond to the surface), bonded to 3 H and C", "atoms_like_it_with_itself": 2, "bond_lengths_ang": {"H": [1.09, 1.09, 1.09], "C": [1.52]}, "height_over_the_clean_face's_outermost_heavy_atom_ang": 3.3, "binding_energy_eV": {"r²SCAN": 289.6, "HSE06": 289.62, "PBEsol": 289.59}, "shifts": [{"from": "free iPrOH's C bonded to 3 H and C (the mean of 2 such atoms, at 290.64 eV in r²SCAN, which lie from 290.56 to 290.73)", "eV": {"r²SCAN": -1.04, "HSE06": -1.03, "PBEsol": -1.09}, "initial-state_part_in_r²SCAN_eV": -0.11, "final-state_part_in_r²SCAN_eV": -0.93}], "in_r²SCAN": {"bader_charge_without_and_with_the_hole_e": [0.01, -1.1], "species'_gain_of_bader_electrons_with_the_hole": 0.06, "range_of_the_like_atoms'_initial-state_shifts_from_this_one_eV": [0.0, 0.06], "correction_for_the_hole's_images_already_included_eV": 2.67}}], "agreement_of_the_functionals": {"shifts_whose_sign_they_agree_on": 4, "shifts_whose_sign_they_disagree_on": 0, "their_mean_span": "0.05 eV, or 3% of the shifts' mean size"}, "clean_face's_top_atoms'_binding_energies_in_r²SCAN_eV": ["O bonded to H and 2 Al, 0.0 Å deep: 535.89", "O bonded to 4 Al, 2.2 Å deep: 534.48"], "structure": {"about": "In Å, with z along the outward normal. The atoms with lines are numbered, and the rest of the species and the slab's nearest atoms follow.", "cell_ang": [[12.576, 0.0, 0.0], [-6.288, 10.891, 0.0], [0.0, 0.0, 22.0]], "atoms": ["O1 0.00 0.00 0.00", "C2 0.85 0.00 1.14", "C3 1.94 1.06 1.00", "C 1.43 -1.38 1.37", "H 2.59 0.81 0.15", "H 1.49 2.04 0.82", "H 2.56 1.12 1.89", "H 0.20 0.27 1.99", "H 0.63 -2.12 1.46", "H 2.06 -1.66 0.53", "H 2.03 -1.42 2.28", "H 0.54 -0.29 -0.78", "O 1.16 -0.46 -2.29", "H -0.36 1.34 -1.40", "H -1.32 -0.65 -1.40", "H 1.90 0.17 -2.31", "H 2.31 2.43 -1.43", "H 3.27 -2.25 -1.44", "O -1.44 -0.90 -2.33", "O -0.53 1.55 -2.33", "H 4.41 -0.32 -1.48", "Al -0.27 0.07 -3.51", "O 2.16 2.19 -2.34", "O 3.99 -0.02 -2.29", "H 0.79 -3.41 -1.46", "Al 1.53 -2.00 -3.20", "O 3.07 -2.47 -2.35", "O 0.40 -3.11 -2.29"]}, "run_times": ["the ground state of a slab in VASP, in PBEsol and then r²SCAN and then HSE06, with its answer to a field (166 atoms): 1,979 s on 16 vCPUs (Intel Xeon).", "a core hole of a slab in VASP, in PBEsol and then r²SCAN and then HSE06, 3 runs (166 atoms): 1,133 to 1,485 s each on 16 vCPUs (AMD EPYC, Intel Xeon)."]}